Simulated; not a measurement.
{"film": "amorphous Ga–Zn oxide (Ga:Zn = 5:1)", "defect": "one added H", "method": "Plane-wave PAW DFT in VASP 6.6.1, with the potentials In_d, Ga_d_GW, Zn, O and H, at 450 eV, in a periodic amorphous cell of about 72 metal atoms, made self-consistent at the one k-point (¼, ¼, ¼). Each run begins with a rough one in PBEsol, which in a charged cell gives a BRMIX warning, as it starts from neutral atoms. Every run is a single point at a structure that r²SCAN relaxed in our DFT code, in a cell that a learned potential had quenched. A defect's structure is a minimum from a search about one site. It needn't be the lowest there, nor its charge the stable one. The cell has one defect for about 100 O, and a uniform background cancels any charge. Its O are matched to the perfect film's by the least movement, which also names any vacant site, and a distance from the defect is from the nearest of that site and its H. r²SCAN and LAK are meta-GGAs, and HSE06 is a screened hybrid. A quadrupole coupling, as NMR sees it, is C_Q = eQV_zz/h, where V_zz is the largest principal value in size of the electric field gradient at the nucleus, with the atoms at rest and no spin. η is that tensor's asymmetry, from 0 to 1, and near 1 the sign of C_Q means little. Q is 2.85783 for ²H, −25.58 for ¹⁷O, 772 for ¹¹⁵In, 107 for ⁷¹Ga and 122 for ⁶⁷Zn, in mb (Pyykkö, Mol. Phys. 116, 1328, 2018), the last good to 8%. The cores are frozen, so their polarisation is left out. The atoms described are any H, any hydroxyl's O, the nearest metal to any H on metal and, where electrons are trapped, the nearby metal or pair of metals whose spheres gain most s electrons in r²SCAN. Beside an H, those must also match the metals that hold the electrons in our DFT code. If that leaves no O or no metal, the most changed one is added, which is that within 4 Å whose 1s level the defect moves most, up or down. In, Ga and Zn count as bonded to O within 2.65, 2.35 and 2.5 Å, and to H within 2.45, 2.2 and 2.25, and H to O within 1.3.", "film's_making": "The film is modelled by 8 cubic, periodic and stoichiometric cells of 174 atoms, with no surface and no hydrogen of their own. A learned potential cooled each from a melt, at 10 K/ps from 1,900 to 700 K, at no pressure. r²SCAN relaxed the cells to zero pressure, though a cube keeps a shear stress of about 1 GPa, and aged them: it put a vacancy (neutral, and +2) or a proton at each O, or a hydride beside each metal atom, relaxed, undid that and relaxed again, and kept any form that was over 0.04 eV lower with no O–O or metal–metal bond. A wider search can still find lower ones. A sputtered or ALD film isn't made so, and its structure may differ.", "known_errors": "Against PySCF's r²SCAN with all electrons in 11 small molecules, the gradients at In, Ga and Zn were on average 10 to 12% too small with the usual potentials, and 2 to 4% with semicore ones, which free the next s and p shells. With either they were about 4% too small at O, and 3% too large at H. In four cells of amorphous InGaZnO₄, semicore potentials raised In's by 10%, Ga's by 9% and Zn's by 4%. No value here is corrected for that. In five defects' cells with the usual potentials, a cutoff of 600 eV or four k-points moved an element's in r²SCAN by under 1% on average. No larger cell was tried, and no second code has repeated a film.", "lab_check": "Against seven measured couplings of Zn, Ga and O in crystalline oxides and hydroxides, r²SCAN's median miss was 20%, which misses our bar of 15%, LAK's 20% and HSE06's 18%. r²SCAN's were 20 to 26% too small at three Ga, 43% at the one Zn, and up to 17% too large at three O. With semicore potentials, which we tried afterwards, its median miss was 18%. We found none at In or H, or in a film.", "series": "Quadrupole couplings: added H atoms in amorphous Ga–Zn oxide (Ga:Zn = 5:1)", "cell": {"name": "cell 6, site 142, from a search of the whole cell", "atoms_with_no_defect": "Ga60 Zn12 O102", "side_Å": 12.78, "film's_density_g/cm³": 5.2}, "charge": "−1", "hydrogen_is": "a hydroxyl", "atoms_within_4_Å_of_the_defect_or_described_below,_by_their_numbers_in_this_cell,_xyz_in_Å": "H 174: 0.00 0.00 0.00; O 155: -0.10 -0.62 -0.79; O 82: 0.35 0.38 1.46; Ga 23: 1.83 -1.36 -0.45; O 142: -2.23 0.77 0.24; Ga 4: -1.45 0.19 1.89; Ga 15: -2.07 -0.33 -1.21; Zn 63: 0.52 0.10 -2.65; O 170: 1.79 1.40 -1.74; O 123: -1.50 -1.68 1.78; Ga 9: 1.45 1.53 2.29; Zn 68: 0.18 -2.55 1.94; O 149: 1.84 -2.49 0.97; O 75: 1.81 -1.49 -2.25; Ga 29: 1.54 2.81 -0.54; O 114: -1.45 0.97 -2.76; O 102: 2.58 2.18 0.89; O 101: -2.93 -1.90 -0.54; O 110: 3.52 -0.57 -0.16; O 97: 0.10 3.74 0.21; Ga 13: -3.23 2.31 0.26; Ga 8: -2.93 1.38 3.34", "about_this_form": ["Unlike most, this form came from a search of the whole cell, and its H lies within 3.5 Å of the site.", "Its H is bonded as at charge +1, and metals nearby trap the two further electrons. Except in Ga-rich films with no In, such forms nearly always lie over their site's form at +1 in HSE06, even with the Fermi level at the conduction edge.", "The film doesn't go back once this defect is undone, so its changes include a lasting rearrangement."], "nuclei": [{"nucleus": "²H of atom 174", "is": "a hydroxyl's H", "neighbours_(and_how_many_O_each_metal_has)": "nearest O at 1.009 and 1.55 Å; its O has Ga at 2.03 Å (5 O), Zn at 2.09 Å (5 O), Ga at 2.10 Å (4 O)", "C_Q_MHz": {"r²SCAN": 0.172, "LAK": 0.168, "HSE06": 0.172}, "η": {"r²SCAN": 0.14, "LAK": 0.15, "HSE06": 0.14}}, {"nucleus": "¹⁷O of atom 155", "is": "a hydroxyl's O", "neighbours_(and_how_many_O_each_metal_has)": "Ga at 2.03 Å (5 O), Zn at 2.09 Å (5 O), Ga at 2.10 Å (4 O); H at 1.009 Å", "from_the_defect_Å": 1.01, "in_the_perfect_film": "Ga at 1.82 Å (4 O), Ga at 1.96 Å (4 O), Zn at 2.07 Å (6 O)", "moved_from_there_Å": 0.03, "in_the_perfect_film_in_r²SCAN": {"C_Q_MHz": -7.02, "η": 0.55}, "C_Q_MHz": {"r²SCAN": 5.31, "LAK": 5.29, "HSE06": 5.41}, "η": {"r²SCAN": 0.54, "LAK": 0.57, "HSE06": 0.53}}, {"nucleus": "⁷¹Ga of atom 4", "is": "a metal with a share of the trapped electrons", "neighbours": "O at 1.86, 1.87 and 1.91 Å; nearest metal Ga at 2.40 Å", "from_the_defect_Å": 2.39, "in_the_perfect_film": "O at 1.80, 1.81, 1.85 and 1.88 Å; nearest metal Ga at 2.96 Å", "moved_from_there_Å": 0.64, "s_electrons_gained_in_r²SCAN": 0.11, "in_the_perfect_film_in_r²SCAN": {"C_Q_MHz": -11.7, "η": 0.73}, "C_Q_MHz": {"r²SCAN": -23.7, "LAK": -25.1, "HSE06": -25.0}, "η": {"r²SCAN": 0.45, "LAK": 0.43, "HSE06": 0.45}}, {"nucleus": "⁷¹Ga of atom 8", "is": "a metal with a share of the trapped electrons", "neighbours": "O at 1.91, 1.92, 2.10 and 2.17 Å; nearest metal Ga at 2.40 Å", "from_the_defect_Å": 4.66, "in_the_perfect_film": "O at 1.83, 1.84, 1.85 and 1.86 Å; nearest metal Ga at 2.92 Å", "moved_from_there_Å": 0.72, "s_electrons_gained_in_r²SCAN": 0.08, "in_the_perfect_film_in_r²SCAN": {"C_Q_MHz": 11.4, "η": 0.09}, "C_Q_MHz": {"r²SCAN": -30.9, "LAK": -32.5, "HSE06": -32.3}, "η": {"r²SCAN": 0.28, "LAK": 0.27, "HSE06": 0.28}}], "other_atoms_within_4_Å": {"columns": "the atom (and its neighbours), its distance from the defect in Å, C_Q in MHz in the perfect film in r²SCAN, the same here in r²SCAN, LAK and HSE06, and η here in r²SCAN", "rows": ["O 82 (Ga2, was Ga2Zn) 1.55 -5.01 4.15 3.81 4.30 0.78", "Ga 23 (4 O) 2.33 -32.9 -37.3 -37.5 -38.8 0.98", "O 142 (Ga3) 2.37 6.42 5.62 5.19 5.84 0.19", "Ga 15 (5 O, was 4 O) 2.42 -23.6 -17.5 -17.5 -18.1 0.87", "Zn 63 (5 O, was 6 O) 2.71 10.7 -13.8 -14.2 -14.0 0.64", "O 170 (Ga2Zn) 2.86 5.10 5.37 5.11 5.51 0.81", "O 123 (Ga2Zn) 2.87 4.91 5.48 5.14 5.67 0.42", "Ga 9 (4 O) 3.11 14.2 -25.1 -25.0 -26.1 0.39", "Zn 68 (4 O) 3.21 -15.0 -20.4 -20.6 -21.3 0.73", "O 149 (GaZn2) 3.24 4.94 5.02 4.65 5.20 0.65", "O 75 (Ga2Zn) 3.25 4.87 5.47 5.10 5.63 0.58", "Ga 29 (4 O) 3.25 27.2 21.6 21.5 22.3 0.30", "O 114 (Ga3Zn, was Ga2Zn2) 3.26 4.77 -3.66 -3.53 -3.80 0.53", "O 102 (Ga3) 3.49 5.72 5.36 5.01 5.56 0.49", "O 101 (Ga3) 3.54 4.64 4.51 4.16 4.73 0.30", "O 110 (Ga2Zn) 3.57 6.24 6.17 5.81 6.35 0.21", "O 97 (Ga3) 3.74 6.17 6.28 5.89 6.47 0.75", "Ga 13 (4 O) 3.98 -23.6 16.1 16.1 16.7 0.93"]}, "run_times": ["r²SCAN ground state, with core levels and field gradients, in VASP, 2 runs (174 to 175 atoms): 408 to 696 s each on 16 vCPUs (AMD EPYC).", "LAK ground state, with core levels and field gradients, in VASP (175 atoms): 863 s on 16 vCPUs (AMD EPYC).", "HSE06 ground state, with core levels and field gradients, in VASP (175 atoms): 4,578 s on 16 vCPUs (AMD EPYC)."]}